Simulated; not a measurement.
{"formula": "Cu2ScGaO4", "space_group": "P-3m1", "property": "point defect", "of": {"defect": "Sc vacancy"}, "method": {"name": "r²SCAN supercell at one k-point, searched from several starting structures in PBEsol, corrected for its size, and set against HSE06's band edges", "program": "VASP 6.6.1, with our DFT code for the band edges and the permittivity, and pydefect 0.10.1 for the correction", "known_error": "This sort of defect wasn't checked systematically, but donors' levels deeper than 0.1 eV were 0.4 eV from measured ones on average, and anion vacancies' 0.6 eV, and localised holes were up to 0.8 eV too deep; formation energies were 0.5 eV off for Schottky and Frenkel pairs, nearly all in halides, and a like calculation of neutral oxygen vacancies was 0.8 eV off."}, "notes": ["Charges from +1 to −3 were calculated, in a supercell of 96 atoms whose images lie 10.7 Å apart. There, at one mean-value k-point, away from Γ, VASP relaxed 20 defect structures with PBEsol, and then, with r²SCAN, the best at each charge that the defect held. A relaxation stops, often at its first step in the second functional, once it is predicted to gain under 4 meV more in the first or 8 meV in the second, and that gain is counted. One that runs out of steps may have up to 50 meV left. The size correction (after Kumagai and Oba) uses a static permittivity of 7.4 to 13.1 by axis.", "At a charge of −1 or above, the vacancy's holes can bond the anions around it in many ways. So further starting structures brought those anions together, or moved one towards the empty site. The most promising new structures, if any, were also relaxed in r²SCAN, and count where it finds them clearly lower. A still lower one isn't ruled out.", "The remaining notes are on the crystal's structure and ground state.", "r²SCAN binds monovalent Cu in oxides too weakly against divalent Cu and the metal, by about 0.1 eV for each Cu atom in our test against measurement. So it makes Cu₂O unstable against CuO and Cu, though the real one is stable.", "r²SCAN puts Cu's and Ag's filled d levels too high, so such a compound's gap is typically 0.8 to 1.5 eV too narrow, and can close."], "caution": "Some of these results are doubtful; see the notes after them.", "values": {"host_band_gap_eV": 2.52, "stable_charges": [-1, -2, -3], "further_charges_may_be_stable": true, "transition_levels": [{"charges": "-1/-2", "above_valence_band_eV": null, "below_conduction_band_eV": null}, {"charges": "-2/-3", "above_valence_band_eV": 1.1, "below_conduction_band_eV": 1.42, "kind": "hole localised at the defect"}], "formation_energy_with_fermi_level_at_valence_band_top_eV": {"-1": null, "-2": 5.4, "-3": 6.51}, "formation_energy_with_fermi_level_in_mid_gap_eV": 2.73, "growth_for_these_energies": {"favours_the_defect": "most", "chemical_potentials_from_elements_at_0_K_eV": {"Sc": -7.33}, "in_equilibrium_with": ["the phases into which the crystal would decompose, in its place", "elemental Cu", "solid CuO from the Materials Project", "solid Sc₂O₃ from the Materials Project"]}, "unpaired_electrons": {"-2": 1, "-3": 0}}, "structure": {"cell": {"a": 3.092, "c": 11.411}, "sites": [["Cu", "2d", "1/3", "2/3", 0.2538], ["Sc", "1a", 0, 0, 0], ["Ga", "1b", 0, 0, 0.5], ["O", "2d", "1/3", "2/3", 0.0937], ["O", "2d", "1/3", "2/3", 0.4154]], "relaxed_in": "r²SCAN", "starting_structure": "a calculated one from the Open Quantum Materials Database"}, "ground_state": {"method": "r²SCAN", "program": "our DFT code", "energy_above_hull_meV_per_atom": 38, "magnetic_order": "none"}, "notes_on_the_results": {"notes": ["Aligned by the mean electrostatic potential, HSE06's valence-band top lies 0.76 eV below r²SCAN's, and its conduction-band bottom 0.35 eV above r²SCAN's, whose gap is 1.41 eV with the supercell's settings. Unless it is said below, a deep level stays put while those edges move, so its depth changes by that edge's shift.", "The level (−1/−2) isn't given: a further hole may well be held like the one before it, but this method can't show how deeply. At the level (−2/−3) the hole is localised on a single Cu (one with 2 O neighbours). Its energy is taken from the orbital that it empties, in the distorted cell with that orbital filled, since r²SCAN would spread it out, and moves with the valence-band top from r²SCAN to HSE06. In our tests holes that spread this far over their neighbours came out 0.2 to 0.3 eV too deep in a cell of the usual size. It isn't known whether the defect can turn positive.", "At a charge of −3, its 6 nearest O (at first 2.08 Å away) move about 0.2 Å outwards. At a charge of −2 the defect has the localised hole. 30% of its orbital is on one Cu, with 38% in all on five more Cu, up to 5.3 Å away. The first Cu's 2 bonds to O, of 1.77 to 1.84 Å, shorten by 0.01 Å.", "These energies put the crystal 38 meV per atom above its competing phases of other formulas, so it is taken as level with them, which narrows the chemical potentials' range or fixes them.", "The following capture's numbers are only for information, and aren't settled, since the carrier is loosely trapped, and in GaN such a one's emission came out 0.8 eV too low. At a charge of −2 the defect can capture an electron from the conduction-band bottom, which frees 1.42 eV. The atoms then move, by 1.3 amu^½ Å in mass-weighted distance, and give 0.22 eV to phonons, so the emission peaks at 1.20 eV. Of that relaxation, 0.13 eV is the correction for the cell's size, mostly for the ions' polarisation beyond it. The motion and its forces are only those within the cell. By the forces that set off that motion, the phonons' mean energy is 74 meV, and so the Huang–Rhys factor is 2.9. That makes the band 0.30 eV wide at half its height in the cold, and 0.32 eV at 300 K. The two states' parabolas cross 1.7 eV up, which is the classical barrier to capture without light. Any error in HSE06's gap passes into these energies.", "These further numbers aren't settled. A state at a charge of −1 isn't counted, since this method can't put a further, loosely held hole on the same footing as the trapped first one. If it is counted, then by r²SCAN's own states, at −1, −2 and −3, without the trapped one, (−1/−2) lies 0.46 eV above the valence-band top. A carrier in a wide orbital is counted from its band edge there, and moves with it from r²SCAN to HSE06. The energy of so spread a hole depends on the cell. At its one k-point, the perfect crystal's highest filled level lies 0.05 eV below the valence-band top.", "With the Fermi level at the valence-band top, Cu on Sc's site and a distant vacancy of Cu together cost 2.7 eV less, so there this vacancy may turn into such a pair. Whether a charge more positive than −1 is stable isn't known, since that turns on an energy that this method can't give.", "These numbers aren't settled, and are only for information. With the Fermi level at the valence-band top, the formation energy came out at 4.93 eV or less at a charge of 0 and 5.15 eV or less at −1. A bound isn't a run's energy, but that of the next charge with a weakly bound carrier added.", "O₂ is taken as no richer than at 1000 K and 1 bar, and all else is at 0 K. With the Fermi level less than 0.35 eV below the conduction-band bottom its energy is below zero, so it would form until it had pushed the Fermi level back.", "The size correction reaches 2.2 eV, so the energy at a charge of −3 is less sure. HSE06 often makes so wide a gap too narrow, by a few tenths of an eV or, in the widest, by over 2 eV, so levels may lie further from one edge or both than is given, and one just inside the true gap may be missed. The edges' error also passes into the formation energies of charged states, and of those with a shallow or localised carrier."]}, "run_times": {"this_property": ["Our DFT code, r²SCAN single point (8 atoms, 144 k-points): 5 s on 4 vCPUs (AMD EPYC).", "Our DFT code, HSE06 single point with band energies (8 atoms, 225 k-points, bands at 3 k-points): 69 s on 16 vCPUs (AMD EPYC).", "Our DFT code, r²SCAN single point with band energies (8 atoms, 225 k-points, bands at 4 k-points): 9 s on 4 vCPUs (AMD EPYC).", "Our DFT code, r²SCAN DFPT Γ-point phonons, permittivity and Born charges with their ground state (8 atoms, 225 k-points, further k-points of its own for the field's response): 17 s on 16 vCPUs (AMD EPYC).", "pydefect, finite-size charge corrections, 28 runs: 2 to 5 s each on 4 vCPUs, summing to 64 s.", "Its runs, timed or not, include those on the perfect crystal, and any on an element, but not those behind its hull of competing phases."]}}